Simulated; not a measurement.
{"formula": "TbNiSb", "space_group": "F-43m", "property": "Seebeck coefficient against doping and temperature", "of": {"carriers": "electrons"}, "method": {"name": "Boltzmann equation at a constant relaxation time, on HSE06's bands without spin–orbit coupling, as our own script fitted them to its levels and r²SCAN's", "program": "Our DFT code and BoltzTraP2 26.3.1", "known_error": "In our tests on 16 doped crystals with gaps under 1 eV in r²SCAN, it missed 66 measured coefficients by 20 μV/K in the median, and nine in ten by under 70. Those tests were with spin–orbit coupling."}, "notes": ["BoltzTraP2 interpolated the bands from 184 k-points that symmetry leaves distinct, and misses further points near the edges by about 2 meV.", "In an intermetallic compound of a transition metal, HSE06 can make the gap far too wide.", "The undoped values hang on the gap, and the coefficient above all on the assumption that electrons and holes have the same relaxation time. At 300 K they hold only for a perfect crystal, since a real one's defects can outnumber so few carriers.", "Each mass is that of one parabolic band with as many electrons and the same conductivity or Seebeck coefficient. Those are of the electrons alone, and count the undoped crystal's own among them.", "While one sign of carrier conducts, the coefficient depends on how the relaxation time changes with energy, and not on its length. The second set of values has scattering in proportion to the density of states, which in doped crystals missed measurements by more, nearly always falling short, and sometimes had the wrong sign.", "The highest power factor is sought among the dopings of 10¹⁷ to 10²¹ per cm³ that give the coefficient the carriers' own sign, and leave the Fermi level within 0.5 eV of the gap.", "Doping only moves the Fermi level in the static crystal's bands, which is crude at 10²¹ per cm³. Phonon drag and polarons are left out, and whether the crystal can be so doped or so heated isn't calculated.", "The remaining notes are on the crystal's structure and ground state.", "Tb is calculated as trivalent, with its 4f electrons held in the core, so their moment and levels are left out. Its PAW file is pslibrary's, regenerated with an added f projector that was set by agreement with VASP.", "The ground state's values with spin–orbit coupling are our DFT code's without it, plus the changes that VASP finds in r²SCAN, since our DFT code can't add it with our PAW files that hold 4f electrons in the core."], "caution": "Some of these results are doubtful; see the notes after them.", "values": {"net_doping_per_cm3": [1e+18, 1e+19, 1e+20, 1e+21], "seebeck_coefficient_microvolt_per_K": {"300 K": [-581, -384, -191, -48], "600 K": [-134, -438, -264, -91], "900 K": [31, -156, -299, -125]}, "seebeck_coefficient_with_scattering_by_density_of_states_microvolt_per_K": {"300 K": [-552, -355, -166, -36], "600 K": [226, -356, -237, -71], "900 K": [217, 102, -249, -100]}, "conductivity_over_relaxation_time_1e18_per_ohm_m_s": {"300 K": [0.056, 0.56, 5.6, 56], "600 K": [0.15, 0.58, 5.6, 56], "900 K": [1.2, 1.3, 5.7, 56]}, "undoped_seebeck_coefficient_microvolt_per_K": {"300 K": 237, "600 K": 100, "900 K": 53}, "undoped_seebeck_coefficient_with_scattering_by_density_of_states_microvolt_per_K": {"300 K": 676, "600 K": 342, "900 K": 226}, "undoped_conductivity_over_relaxation_time_1e18_per_ohm_m_s": {"300 K": 0.00067, "600 K": 0.16, "900 K": 1.2}, "undoped_carriers_of_each_sign_per_cm3": {"300 K": 4000000000000000.0, "600 K": 1e+18, "900 K": 8.3e+18}, "fermi_level_above_the_conduction_band_bottom_eV": {"300 K": [-0.11, -0.05, 0.02, 0.19], "600 K": [-0.25, -0.16, -0.03, 0.19], "900 K": [-0.29, -0.25, -0.09, 0.17]}, "conductivity_mass_in_electron_masses": {"300 K": [0.5, 0.5, 0.5, 0.5], "600 K": [0.5, 0.5, 0.5, 0.5], "900 K": [0.5, 0.5, 0.5, 0.51]}, "seebeck_mass_in_electron_masses": {"300 K": [2.0, 2.0, 1.9, 1.6], "600 K": [1.8, 1.8, 1.8, 1.6], "900 K": [1.7, 1.7, 1.7, 1.6]}, "highest_power_factor_over_relaxation_time_1e10_W_per_m_K2_s": {"300 K": 22, "600 K": 53, "900 K": 89}, "doping_at_that_power_factor_per_cm3": {"300 K": 2e+20, "600 K": 4e+20, "900 K": 7e+20}, "seebeck_coefficient_at_that_power_factor_microvolt_per_K": {"300 K": -147, "600 K": -148, "900 K": -147}, "gap_of_these_bands_eV": 0.47}, "structure": {"cell": {"a": 6.333}, "sites": [["Tb", "4a", 0, 0, 0], ["Ni", "4c", 0.25, 0.25, 0.25], ["Sb", "4b", 0.5, 0.5, 0.5]], "relaxed_in": "r²SCAN", "starting_structure": "a measured one from the Crystallography Open Database"}, "ground_state": {"method": "r²SCAN", "program": "our DFT code", "energy_above_hull_meV_per_atom": 0, "magnetic_order_without_4f_moments": "none"}, "notes_on_the_results": {"notes": ["The bands are r²SCAN's, corrected by a fit to HSE06's own levels at 58 k-points. Near the edges the fit misses a point that is left out of it by about 1 meV, on average.", "The bands have a gap of 0.47 eV, against a gap of 0.43 eV in r²SCAN. The 4f electrons of Tb are held in the core. That leaves out their moments, which would scatter the carriers, and their levels, which may lie in the gap and trap them.", "Within 0.3 eV of their bottom, the conduction bands have minima at X (3 valleys). Valleys with a barrier of under 15 meV between them count as one.", "These bands leave out spin–orbit coupling, which our DFT code can't give with the PAW files that we made to hold 4f in the core. It would change the coefficient wherever it splits or moves a band's edge. In VASP's r²SCAN, the bands have a gap of 0.42 eV with it, and a gap of 0.44 eV without.", "The undoped crystal's own electrons and holes change the coefficient by 10 μV/K or more up to 10¹⁹ per cm³ at 600 K and up to 10²⁰ at 900 K, and the second set's often at heavier doping and lower temperature too. Those values, of which some even have their sign reversed, hang on the gap, and on giving electrons and holes the same relaxation time.", "The remaining notes are on the crystal's structure and ground state.", "Learned potentials relaxed some other structures of this formula and put them higher, and DFT didn't calculate them, so one may still be lower.", "Without spin–orbit coupling, a narrow gap in r²SCAN of a compound of Sb, Te, Hg or Tl can be too wide as well as too narrow."]}, "run_times": {"this_property": ["Our DFT code, r²SCAN single point with band energies, 5 runs (3 atoms, 7×7×7 k-mesh): from 5 s (bands at 20 k-points) to 8 s (bands at 101 k-points) on 4 vCPUs (AMD EPYC), summing to 31 s.", "Gaussian-process model of a hybrid's correction to the bands, 3 runs: 1 to 2 s each on 4 vCPUs (AMD EPYC), summing to 4 s.", "Our DFT code, HSE06 single point with band energies, 2 runs (3 atoms, 5×5×5 k-mesh, light settings): 53 s (bands at 20 k-points) and 76 s (bands at 28 k-points) on 16 vCPUs (AMD EPYC).", "BoltzTraP2, band interpolation and Boltzmann transport (3 atoms, 6 bands, 184 irreducible k-points): 16 s on 4 vCPUs (AMD EPYC).", "BoltzTraP2, band interpolation and search for valleys (3 atoms, 6 bands, 184 irreducible k-points): 19 s on 4 vCPUs (AMD EPYC).", "Together these used 39 vCPU-minutes."]}}